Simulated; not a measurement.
{"formula": "MgTi2In4", "space_group": "I4/mmm", "property": "altermagnetism and spin splitting", "method": {"name": "r²SCAN", "program": "our DFT code", "known_error": "Its classing of a given order agreed with a second analysis for all 137 antiferromagnets in our tests, so it is as sure as the calculated order and structure."}, "notes": ["The remaining notes are on the crystal's structure and ground state.", "r²SCAN can give a metal moments that are too large, or that the real one lacks, and can choose the wrong order."], "structure": {"cell": {"a": 7.12, "c": 6.114}, "sites": [["Mg", "2a", 0, 0, 0], ["Ti", "4c", 0, 0.5, 0], ["In", "8f", 0.25, 0.25, 0.25]], "relaxed_in": "r²SCAN", "starting_structure": "a calculated one from the Alexandria database"}, "values": {"is_altermagnet": false, "largest_spin_moment_within_a_sphere_μB": 0.7}, "ground_state": {"method": "r²SCAN", "program": "our DFT code", "energy_above_hull_meV_per_atom": 83, "magnetic_order": "antiferromagnetic"}, "repeats": [{"of": "an analysis of altermagnetism", "report": ["VASP calculated it again in r²SCAN, from its magnetic order and with no atom moved. The largest moment in an atom's sphere is 0.70 μB, where it was 0.70.", "Spin symmetry: it isn't an altermagnet, since a translation takes one spin's atoms to the other's, which makes the two spins' bands the same at every k-point. None of the orders that the ground state searched is one.", "VASP made no search of its own for magnetic orders."], "run_times": {"this_calculation": ["VASP, r²SCAN single point (14 atoms, 3×3×3 k-mesh, spin-polarised, light settings): 12 min on 4 vCPUs (AMD EPYC).", "VASP, r²SCAN single point (14 atoms, 144 k-points, spin-polarised): 22 min on 16 vCPUs (AMD EPYC).", "Together these used 6.7 vCPU-hours."]}}], "notes_on_the_results": {"notes": ["In the calculated order, spins are parallel out to 3.06 Å, and opposed in all of the Ti–Ti pairs at 5.03 Å and in all at 5.89 Å. The real crystal's pattern can be another.", "It isn't an altermagnet, since a translation takes one spin's atoms to the other's, which makes the two spins' bands the same at every k-point. None of the orders that were searched is one."]}}